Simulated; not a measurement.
{"formula": "Rb2ZnCrS4", "space_group": "Fddd", "property": "magnetic ground state among collinear orders", "method": {"name": "r²SCAN+rVV10", "program": "dft", "known_error": "On insulators without a U in our tests, it told rightly whether a magnet has a net moment or is an antiferromagnet in 124 of 135, missed measured ordered moments by 0.4 μB on average, and gave an order to 9 of 22 that really have none. Its competing phases and elements may have used any of our builds. Put on one zero, their energies agreed within 0.13 meV per atom in nine of ten, but about one magnetic run in fifty ended in another state."}, "notes": ["The moments are spins alone, and a site's is that within a sphere whose radius is about 0.4 of its atom's shortest bond.", "Without a U, the gap in r²SCAN+rVV10 of a compound with moments on an open d shell can be several times too narrow."], "caution": "Some of these results are doubtful; see the notes after them.", "structure": {"origin_choice": 2, "cell": {"a": 5.639, "b": 13.105, "c": 23.309}, "sites": [["Rb", "16g", 0.125, 0.125, 0.3025], ["Zn", "8a", 0.125, 0.125, 0.125], ["Cr", "8b", 0.125, 0.125, 0.625], ["S", "32h", 0.1077, 0.2792, 0.8223]], "relaxed_in": "r²SCAN+rVV10", "starting_structure": "a calculated one from the Alexandria database"}, "values": {"magnetic_order": "antiferromagnetic", "kind_of_order_is_decided_in_this_method": true, "net_moment_μB_per_formula_unit": 0.0, "site_moments_μB": {"Cr": [1.81, -1.81]}, "list_of_orders": [{"order": "the ground state's order (spins opposed in all of the Cr–Cr pairs at 5.64 Å, 1/4 at 6.83 Å and half at 7.13 Å)", "energy_meV_per_magnetic_atom": -2.4}, {"order": "spins opposed in all of the Cr–Cr pairs at 5.64 Å, 3/4 at 6.83 Å and half at 7.13 Å", "energy_meV_per_magnetic_atom": -1.4}, {"order": "parallel spins", "energy_meV_per_magnetic_atom": 0}, {"order": "spins opposed in none of the Cr–Cr pairs at 5.64 Å, half at 6.83 Å and none at 7.13 Å", "energy_meV_per_magnetic_atom": 0.6}]}, "ground_state": {"method": "r²SCAN+rVV10", "program": "dft", "energy_above_hull_meV_per_atom": 67}, "notes_on_the_results": {"notes": ["By their coarse meshes of k-points, the list's energies can be several meV off.", "Spins are opposed in all of the Cr–Cr pairs at 5.64 Å and in 1/4 at 6.83 Å. The spins form (111) layers 1.3 to 3.8 Å apart, two up and two down.", "This is the lowest state found from seven collinear starts. The list's distances and energies, per Cr, are from rougher runs with fewer k-points, on the structure relaxed from parallel spins. With the full k-points, and relaxed only where that promised a gain, this state lies 2.3 meV per Cr below parallel spins. Relaxing this order promised next to no gain, so its structure is the one to which the parallel start relaxed. The list leaves out further states, from +1.3 up."]}}